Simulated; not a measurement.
{"formula": "Nb3Cl8", "space_group": "P-3m1", "property": "altermagnetism and spin splitting", "method": {"name": "r²SCAN+rVV10", "program": "dft", "known_error": "Its classing of a given order agreed with a second analysis for all 137 antiferromagnets in our tests, so it is as sure as the calculated order and structure."}, "notes": ["These values belong to the calculated collinear order, which may well not be the real one, and another order would have others.", "The remaining notes are on the crystal's structure and ground state.", "r²SCAN+rVV10 can choose the wrong magnetic order, or give one to a crystal that really has none."], "caution": "The crystal's structure or ground state is in some doubt; see the notes after the results.", "values": {"is_altermagnet": false, "largest_spin_moment_within_a_sphere_μB": 0.17}, "structure": {"cell": {"a": 6.74, "c": 12.266}, "sites": [["Nb", "6i", 0.4714, 0.5286, 0.2465], ["Cl", "2d", "1/3", "2/3", 0.0971], ["Cl", "2d", "1/3", "2/3", 0.6437], ["Cl", "6i", 0.1643, 0.8357, 0.8636], ["Cl", "6i", 0.168, 0.832, 0.3804]], "relaxed_in": "r²SCAN+rVV10", "starting_structure": "a calculated one from the Materials Project"}, "ground_state": {"method": "r²SCAN+rVV10", "program": "dft", "energy_above_hull_meV_per_atom": 0, "magnetic_order": "antiferromagnetic", "kind_of_order_is_decided_in_this_method": false}, "notes_on_the_results": {"notes": ["In the calculated order, spins are parallel out to 5.87 Å, and opposed in all of the Nb–Nb pairs at 6.08 Å and in all at 6.25 Å. The real crystal's pattern can be another.", "It isn't an altermagnet, since an inversion takes one spin's atoms to the other's, which makes the two spins' bands the same at every k-point. None of the orders that were searched is one.", "The remaining notes are on the crystal's structure and ground state.", "The magnetic order is undecided, since the lowest states are too close to rank with confidence.", "The gap depends on the order: in r²SCAN+rVV10 and on the same k-points, another state, with a net moment of 1.0 μB per formula unit, has a gap that is 0.12 eV narrower.", "In r²SCAN+rVV10, a gap as narrow as this crystal's is often half the real one, or less."]}}